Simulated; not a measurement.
{"formula": "CaMnO3", "space_group": "Imma", "property": "orbital make-up of the electronic states", "method": {"name": "r²SCAN+U (U = 1.7 eV on Mn), with Löwdin's projections of the states", "program": "our DFT code", "known_error": "In our tests on eleven compounds of Cr to Ni, VASP's U, which acts on other orbitals than our DFT code's, gave the d states 1 to 9 points more of the valence edge, in one made the lowest empty state another band's, and moved the d states' centre up by up to 0.4 eV and the anion's p down by up to 0.6 in the five where those were compared, while another choice of orbitals often changes a share by 10 to 60% of itself."}, "notes": ["Our DFT code projects the states on free atoms' orbitals, made orthogonal by Löwdin's method, and our own script averages over energy, so counts and shares are approximate.", "A shell's centre is the mean energy of the middle 80% of its filled states, over all its element's atoms, and its marks are the means around their 10% and 90% points. Its count includes its share of the bonds, so a formally empty shell has one too.", "What a shell has below the lowest energy that is counted, as in the 2s bands of N, O and F, is left out, so its count can be short.", "Energies are from the valence-band top, and states are counted down to −12 eV. A shell may have gaps between its marks, so its centre is a mean and needn't be a level. Weight in a distant band can pull a mark far out, and the centre too.", "The U lowers the filled states of the shell that it acts on and raises the empty ones, so these figures depend on its size.", "The shares of the highest filled and the lowest empty state are means over any states that are degenerate with them. Those within 0.3 eV can differ, since a flatter band nearby can outweigh that state.", "The rest of the states lies in shells that aren't named, such as most elements' outer s, or in no orbital, as between the atoms. Most metals' empty p shells aren't projected on, so their neighbours' counts and shares take in part of that weight.", "The empty d shell of Ca is projected on for the shares, and not for the counts.", "The d shell of Ca is wide enough to take in part of the neighbours' states, so its weight in the filled states can be too high.", "The remaining notes are on the crystal's structure and ground state.", "In our tests on oxides, the gap in r²SCAN with a U missed measured ones by 0.5 eV on average, and was about as often too wide as too narrow.", "r²SCAN+U can choose the wrong magnetic order, or give one to a crystal that really has none."], "caution": "The crystal's structure or ground state is in some doubt; see the notes after the results.", "structure": {"cell": {"a": 5.251, "b": 7.394, "c": 5.31}, "sites": [["Ca", "4e", 0, 0.25, 0.4921], ["Mn", "4a", 0, 0, 0], ["O", "4e", 0, 0.25, 0.9245], ["O", "8g", 0.25, 0.0414, 0.25]], "relaxed_in": "r²SCAN+U (U = 1.7 eV on Mn)", "starting_structure": "a calculated one from the Open Quantum Materials Database"}, "values": {"filled_shells": {"Mn 3d": {"electrons_per_atom": 4.8, "centre_eV": -4.08, "lower_mark_eV": -5.6, "upper_mark_eV": -1.0}, "O 2p": {"electrons_per_atom": 5.1, "centre_eV": -2.43, "lower_mark_eV": -5.2, "upper_mark_eV": -0.5}}, "shares_within_0.3_eV_of_the_valence_band_top_percent": {"O 2p": 89, "Mn 3d": 7, "Ca 3d": 3, "the rest": 1}, "shares_within_0.3_eV_of_the_conduction_band_bottom_percent": {"Mn 3d": 76, "O 2p": 15, "Ca 3d": 1, "the rest": 9}, "shares_of_the_highest_filled_state_percent": {"O 2p": 96, "Ca 3d": 3}, "shares_of_the_lowest_empty_state_percent": {"Mn 3d": 81, "O 2p": 9, "Ca 3d": 1, "the rest": 9}}, "ground_state": {"method": "r²SCAN+U", "program": "our DFT code", "energy_above_hull_meV_per_atom": 22, "magnetic_order": "antiferromagnetic"}, "notes_on_the_results": {"notes": ["The remaining notes are on the crystal's structure and ground state.", "The crystal's relaxation began in space group C2/c with 20 atoms in the primitive cell, and ended within 0.03 Å of the higher symmetry of space group Imma.", "Another structure of this formula, one from the Materials Project in space group Pnma, lies 9 meV per atom below the crystal."]}, "run_times": {"this_property": ["Our DFT code, r²SCAN+U single point with density of states, 2 runs (20 atoms, 108 k-points, 1,183-point k-mesh for the density of states, spin-polarised): 66 s to 2.1 min each on 16 vCPUs.", "Of these, the runs added for the analysis of the shells (methods run: r²SCAN+U) used 34 vCPU-minutes.", "Of these, the runs added for the analysis of the band edges (methods run: r²SCAN+U) used 18 vCPU-minutes.", "A calculation may also rest on runs that weren't added for it."]}}